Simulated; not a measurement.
{"formula": "AuAlS2", "space_group": "R-3m", "property": "infrared spectrum", "method": {"name": "r²SCAN, from the harmonic vibrations at Γ and the Born charges", "program": "dft", "known_error": "In our tests of r²SCAN on 200 measured infrared and Raman lines of 41 crystals, half of the frequencies were within 1.6% and nine in ten within 7%, soft ones worst, but no intensity was compared with a measurement."}, "notes": ["By symmetry, the optical modes are A1g + Eg, seen in Raman spectra alone; and 2A2u + 2Eu, seen in infrared spectra alone.", "Only a few kinds of bond are examined in naming a mode's motion, so it may also stretch others.", "The lines are at their harmonic, transverse frequencies. Stability away from Γ wasn't calculated. Intensities are areas, averaged over directions and for a mole of the formula as it's written. A relative one has the largest as 100, and is null where symmetry forbids the line. Brackets give the direction of the field that is absorbed. Only the main shares of the kinetic energy are given.", "The values leave out spin–orbit coupling.", "The remaining notes are on the crystal's structure and ground state.", "The gap in r²SCAN is typically 20 to 30% too narrow, by our tests."], "structure": {"cell": {"a": 3.541, "c": 21.426}, "sites": [["Au", "3a", 0, 0, 0], ["Al", "3b", 0, 0, 0.5], ["S", "6c", 0, 0, 0.1074]], "relaxed_in": "r²SCAN", "starting_structure": "a calculated one from the Open Quantum Materials Database"}, "values": {"infrared_active_lines": 4, "strongest_line_cm-1": 351, "its_intensity_km_per_mol": 1215, "total_intensity_km_per_mol": 1656, "highest_polar_longitudinal_frequency_cm-1": 504, "lines": [{"frequency_cm-1": 92, "symmetry": "Eu (⊥ c)", "relative_intensity": 0, "raman_active": false, "kinetic_energy": "S 41%, Au 31%, Al 28%"}, {"frequency_cm-1": 207, "symmetry": "Eg", "relative_intensity": null, "raman_active": true, "kinetic_energy": "S 100%"}, {"frequency_cm-1": 269, "symmetry": "A2u (∥ c)", "relative_intensity": 0, "raman_active": false, "kinetic_energy": "Al 40%, S 30%, Au 30%", "motion": "stretches Au–S"}, {"frequency_cm-1": 351, "symmetry": "Eu (⊥ c)", "relative_intensity": 100, "raman_active": false, "kinetic_energy": "Al 63%, S 37%", "motion": "stretches Al–S"}, {"frequency_cm-1": 448, "symmetry": "A1g", "relative_intensity": null, "raman_active": true, "kinetic_energy": "S 100%", "motion": "stretches Au–S"}, {"frequency_cm-1": 469, "symmetry": "A2u (∥ c)", "relative_intensity": 36, "raman_active": false, "kinetic_energy": "Al 51%, S 48%", "motion": "stretches Al–S"}]}, "ground_state": {"method": "r²SCAN", "program": "dft", "energy_above_hull_meV_per_atom": 0, "magnetic_order": "none"}, "notes_on_the_results": {"notes": ["The Born charges, as means over directions and each element's atoms, are 0.41 for Au, 3.14 for Al and −1.77 for S. A line's dipole needn't follow from the mean Born charges, since their principal values run from 0.22 to 0.80 for Au."]}, "run_times": {"this_property": ["r²SCAN DFPT Γ-point phonons, permittivity and Born charges with their ground state (4 atoms, 242 k-points, further k-points of its own for the field's response): 26 s on 4 vCPUs (AMD EPYC)."]}}